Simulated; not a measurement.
{"formula": "BaHfN2", "space_group": "P4/nmm", "property": "point defect", "of": {"defect": "Hf on Ba's site"}, "method": {"name": "DD-RSH-CAM supercell at one k-point, with the atoms held where r²SCAN left them after a search in PBEsol, and corrected for its size", "program": "VASP 6.6.1, with our DFT code for the band gap and the permittivities, and pydefect 0.10.1 for the correction", "known_error": "This sort of defect wasn't checked systematically, but donors' levels deeper than 0.1 eV were 0.4 eV from measured ones on average, and anion vacancies' 0.2 eV."}, "notes": ["Charges from +2 to 0 were calculated, in a supercell of 64 atoms whose images lie 11.7 Å apart. There, at one mean-value k-point, away from Γ, VASP relaxed nine defect structures with PBEsol, and then, with r²SCAN, the best at each charge that the defect held. A relaxation stops, often at its first step in the second functional, once it is predicted to gain under 4 meV more in the first or 8 meV in the second, and that gain is counted. One that runs out of steps may have up to 50 meV left. The size correction (after Kumagai and Oba) uses a static permittivity of 20 to 31 by axis.", "Where Hf has a partly filled d or f shell, its levels are less sure, since its structures and spins are r²SCAN's, and a hybrid too can misplace such a shell.", "The remaining notes are on the crystal's structure and ground state.", "The gap in r²SCAN is typically 20 to 30% too narrow, by our tests."], "caution": "Some of these results are doubtful; see the notes after them.", "structure": {"origin_choice": 2, "cell": {"a": 4.132, "c": 8.394}, "sites": [["Ba", "2c", 0.25, 0.25, 0.3486], ["Hf", "2c", 0.25, 0.25, 0.9145], ["N", "2a", 0.75, 0.25, 0], ["N", "2c", 0.25, 0.25, 0.679]], "relaxed_in": "r²SCAN", "starting_structure": "a calculated one from the Materials Project"}, "values": {"host_band_gap_eV": 2.61, "stable_charges": [2, 1, 0], "further_charges_may_be_stable": true, "transition_levels": [{"charges": "+2/+1", "above_valence_band_eV": 1.95, "below_conduction_band_eV": 0.66}, {"charges": "+1/0", "above_valence_band_eV": null, "below_conduction_band_eV": null}]}, "ground_state": {"method": "r²SCAN", "program": "our DFT code", "energy_above_hull_meV_per_atom": 0, "magnetic_order": "none"}, "notes_on_the_results": {"notes": ["VASP then ran DD-RSH-CAM on four of the defect's structures and on the perfect cell, with the atoms held. Those are the states that were stable in r²SCAN or might become so, and the hybrid hasn't tested any other charge. The valence-band top is the perfect cell's highest level, moved by r²SCAN's step from its k-point to the true top, and the gap of 2.6 eV is DD-RSH-CAM's by our DFT code. These values leave out spin–orbit coupling, which narrows the ground state's gap by 0.07 eV. DD-RSH-CAM's share of exact exchange falls from 100% at short range to 15% at long range, which is the inverse of the crystal's electronic permittivity, and is half way between at 0.4 Å. Where a band edge is made of d levels whose shell isn't full, DD-RSH-CAM's gap can be far too wide: by 1 to 3 eV in the monoxides from MnO to NiO (Liu et al., 2020, J. Phys.: Condens. Matter 32, 015502). In our tests it is 0.7 eV too wide in TiO₂, whose shell is empty, and in LiCoO₂, whose cobalt has no moment, it is 6.5 eV where HSE06 gives 4.2.", "As the Fermi level rises through the gap, the defect's charge goes from +2 to +1, then 0. (+2/+1) lies 1.95 eV above the valence-band top and 0.66 eV below the conduction-band bottom. (+1/0) isn't settled: at a charge of 0, a further electron may well be held like the one before it, but this method can't show by how much. It isn't known whether the defect can turn negative.", "Counting from the valence-band top, the study from r²SCAN's energies, in HSE06's gap of 2.3 eV, has (+2/+1) at 2.00 eV; (+1/0) not settled. That puts (+2/+1) 0.29 eV below HSE06's conduction-band bottom.", "At a charge of +2, it has 5 N at 2.14 to 2.41 Å, where Ba had 5 N at 2.77 to 2.93 Å, and lies 0.3 Å off the site. At a charge of +1, with one unpaired electron and 64% of the atoms' spin on one Hf, it has 3 N at 2.05 to 2.17 Å, where Ba had 5 N at 2.77 to 2.93 Å (of which 2 N are now 3.69 Å away), and lies 0.8 Å off the site.", "These further numbers aren't settled. By DD-RSH-CAM's own states, at +2, +1 and 0, (+1/0) lies 0.00 eV inside the conduction band.", "Places off the site weren't searched at a charge of +2, and so small an ion may lie lower at one. Only the nearest neighbours are listed, so longer bonds may be left out."]}, "run_times": {"this_property": ["Our DFT code, r²SCAN DFPT permittivity and Born charges with their ground state (8 atoms, 100 k-points, further k-points of its own for the field's response): 47 s on 4 vCPUs (AMD EPYC).", "Our DFT code, RPA@r²SCAN dielectric matrix at one q-point with its ground state (8 atoms, 4 k-points, 1,287 empty bands, 150 eV screening cutoff): 20 s on 16 vCPUs (AMD EPYC).", "Our DFT code, DD-RSH-CAM single point (8 atoms, 64 k-points): 29 s on 16 vCPUs (AMD EPYC).", "Our DFT code, DD-RSH-CAM's screened stand-in single point with band energies (8 atoms, 64 k-points, bands at 1 k-point): 34 s on 16 vCPUs (AMD EPYC).", "Our DFT code, r²SCAN single point (8 atoms, 64 k-points): 10 s on 4 vCPUs (Intel Xeon Platinum 8488C).", "Our DFT code, HSE06 single point with band energies (8 atoms, 64 k-points, bands at 1 k-point): 25 s on 16 vCPUs (AMD EPYC).", "Our DFT code, r²SCAN single point with band energies (8 atoms, 128 k-points, bands at 4 k-points): 8 s on 4 vCPUs (AMD EPYC).", "Our DFT code, r²SCAN DFPT Γ-point phonons, permittivity and Born charges with their ground state (8 atoms, 100 k-points, further k-points of its own for the field's response): 25 s on 16 vCPUs (AMD EPYC).", "pydefect, finite-size charge corrections, 9 runs: 2 to 3 s each on 4 vCPUs, summing to 20 s.", "Its runs, timed or not, include those on the perfect crystal, and the semilocal search for the defect's structures."]}}